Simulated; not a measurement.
{"formula": "MnNb2O6", "space_group": "Pbcn", "property": "altermagnetism and spin splitting", "method": {"name": "r²SCAN+U (U = 1.7 eV on Mn)", "program": "dft", "known_error": "Its classing of a given order agreed with a second analysis for all 137 antiferromagnets in our tests, so it is as sure as the calculated order and structure."}, "notes": ["These values belong to the calculated collinear order, which may well not be the real one, and another order would have others.", "In the calculated order, spins are opposed in half of the Mn–Mn pairs at 3.27 Å and in half at 4.51 Å. The real crystal's pattern can be another.", "The remaining notes are on the crystal's structure and ground state.", "In our tests on oxides of divalent Mn or Ni, the gap in r²SCAN with a U was mostly too narrow, by up to 1.8 eV.", "r²SCAN+U can choose the wrong magnetic order, or give one to a crystal that really has none."], "values": {"is_altermagnet": false, "largest_spin_moment_within_a_sphere_μB": 4.21, "best_other_order_less_best_altermagnet_meV_per_magnetic_atom": -1.0}, "structure": {"cell": {"a": 14.459, "b": 5.786, "c": 5.08}, "sites": [["Mn", "4c", 0, 0.1776, 0.25], ["Nb", "8d", 0.1621, 0.3181, 0.7584], ["O", "8d", 0.0817, 0.117, 0.9047], ["O", "8d", 0.0987, 0.4005, 0.4397], ["O", "8d", 0.2444, 0.3723, 0.0866]], "relaxed_in": "r²SCAN+U (U = 1.7 eV on Mn)", "starting_structure": "a measured one from the Crystallography Open Database"}, "ground_state": {"method": "r²SCAN+U", "program": "dft", "energy_above_hull_meV_per_atom": 0, "magnetic_order": "antiferromagnetic"}, "notes_on_the_results": {"notes": ["It isn't an altermagnet, since a translation takes one spin's atoms to the other's, which makes the two spins' bands the same at every k-point. Of the orders that were searched, the best altermagnet lies 1 meV per Mn higher. That compares the best order of each sort on the structure and k-points of the search's rougher runs, and so leaves out what each gains by relaxing."]}}